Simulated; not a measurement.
{"formula": "Ba2InSbSe5", "space_group": "Cmc2_1", "property": "relaxed structure and ground state", "method": {"name": "BLYP", "program": "dft", "in_general": "The crystal is relaxed with density functional theory in a plane-wave PAW code, using BLYP, a GGA functional, with spin. DFT starts from a learned potential's guess (PET-MAD or PET-OMat) where that lies near the starting structure, and from the starting structure too where the guess goes far. A few collinear magnetic orders are tried wherever a moment survives, and the relaxation keeps the starting symmetry unless such an order lowers it. All this is at 0 K, for perfectly ordered crystals, without zero-point energy, spin–orbit coupling, a Hubbard U or long-range dispersion forces."}, "structure": {"cell": {"a": 4.426, "b": 19.916, "c": 13.654}, "sites": [["Ba", "4a", 0, 0.1123, 0], ["Ba", "4a", 0, 0.1281, 0.3769], ["In", "4a", 0, 0.4395, 0.2377], ["Sb", "4a", 0, 0.2192, 0.6593], ["Se", "4a", 0, 0.0434, 0.6273], ["Se", "4a", 0, 0.28, 0.0171], ["Se", "4a", 0, 0.3133, 0.3115], ["Se", "4a", 0, 0.3522, 0.6847], ["Se", "4a", 0, 0.4972, 0.9059]], "relaxed_in": "BLYP", "starting_structure": "a measured one from the Crystallography Open Database", "before_relaxation": {"space_group": "Cmc2_1", "cell": {"a": 4.305, "b": 18.968, "c": 13.034}, "sites": [["Ba", "4a", 0, 0.1133, 0], ["Ba", "4a", 0, 0.128, 0.3789], ["In", "4a", 0, 0.4389, 0.238], ["Sb", "4a", 0, 0.2205, 0.6642], ["Se", "4a", 0, 0.0442, 0.6281], ["Se", "4a", 0, 0.2834, 0.0225], ["Se", "4a", 0, 0.3099, 0.3173], ["Se", "4a", 0, 0.3561, 0.6868], ["Se", "4a", 0, 0.4982, 0.9101]]}}, "values": {"volume_Å3_per_atom": 33.43, "density_g_per_cm3": 5.0, "formation_energy_eV_per_atom": -1.212, "band_gap_eV": 0.78, "least_direct_gap_eV": 1.08, "magnetic_order": "none"}, "measured": ["Measured at 153 K: a = 4.305 Å, b = 18.968 Å and c = 13.034 Å (Hao et al., Journal of Solid State Chemistry, 2012; COD 1562734). The relaxed volume is 13.1% larger. In the measured cell, the relaxed fractional coordinates put every atom within 0.08 Å of its measured place."], "notes_on_the_results": {"notes": ["Relaxed Ba₂InSbSe₅: space group Cmc2_1, 18 atoms in the primitive cell, 33.43 Å³ per atom, 5.00 g/cm³", "Neighbours: Ba1 and Ba2 have 8 Se at 3.35 to 3.81 Å. In has 4 Se (1 at 2.62, 2 at 2.70 and 1 at 2.71 Å) [InSe₄ tetrahedron, angles 97 to 115°]. Sb has 5 Se (1 at 2.67, 2 at 2.94 and 2 at 3.10 Å) [SbSe₅ square pyramid; 1 more Se at 3.53 Å]. Se1 has 2 In at 2.70 Å (110° apart) and 2 Ba at 3.55 and 3.81 Å. Se2 has 2 Sb at 2.94 Å (97° apart) and 3 Ba (1 at 3.35 and 2 at 3.45 Å). Se3 has 1 In at 2.71 Å, 2 Sb at 3.10 Å and 3 Ba (2 at 3.70 and 1 at 3.80 Å). Se4 has 1 Sb at 2.67 Å and 4 Ba (2 at 3.43 and 2 at 3.46 Å). Se5 has 1 In at 2.62 Å and 4 Ba (2 at 3.36 and 2 at 3.44 Å).", "Formation energy: −1.212 eV per atom, from bcc Ba (space group Im-3m), tetragonal In (space group I4/mmm), rhombohedral Sb (space group R-3m) and trigonal Se (space group P3_121).", "Magnetism: no moments survive from a start with parallel spins.", "Band gap (BLYP): 0.78 eV, indirect, from a point near k = (0.26, 0.98, 0) to Γ. The least direct gap is 1.08 eV, at Γ. Here k is in the reciprocal axes of the conventional cell."]}, "run_times": {"this_calculation": ["BLYP single point, 2 runs (18 atoms): 25 s (20 k-points, spin-polarised) and 1.7 min (80 k-points) on 4 vCPUs (Intel Xeon).", "BLYP relaxation (18 atoms, 40 k-points, 8 steps): 39 s on 16 vCPUs (AMD EPYC).", "BLYP single point with band energies, 2 runs (18 atoms, 80 k-points): 27 s (bands at 67 k-points) and 29 s (bands at 23 k-points) on 16 vCPUs (AMD EPYC).", "BLYP single point with band energies, 2 runs (18 atoms, 80 k-points, bands at 11 k-points): 97 s to 1.9 min each on 4 vCPUs (Intel Xeon).", "Together these used 48 vCPU-minutes."]}}